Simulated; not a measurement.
{"formula": "Sc2Rh3Al", "space_group": "Cmmm", "property": "electric field gradients and quadrupole couplings", "method": {"name": "r²SCAN", "program": "dft", "known_error": "In our tests on 74 crystals, 83 quadrupole couplings of various elements lay typically 10% from the measured ones, and within 25% four times in five, though small ones can be far off."}, "notes": ["The gradients are for atoms at rest. Vzz is the tensor's principal value of largest size. A coupling is the size of eQVzz/h, for the isotope's tabulated quadrupole moment Q (Stone, IAEA, INDC(NDS)-0833, 2021). A site's number counts its element's sites in the structure's order."], "caution": "Some of these results are doubtful; see the notes after them.", "values": {"sites": {"Sc": {"Vzz_1e21_V_per_m2": -0.33, "asymmetry": 0.9, "isotope": "45Sc", "quadrupole_coupling_size_MHz": 1.78, "highest_NQR_line_MHz": 0.349}, "Rh1": {"Vzz_1e21_V_per_m2": -6.98, "asymmetry": 0.39}, "Rh2": {"Vzz_1e21_V_per_m2": 3.53, "asymmetry": 1.0}, "Al": {"Vzz_1e21_V_per_m2": 1.02, "asymmetry": 0.62, "Vzz_axis": "along c", "isotope": "27Al", "quadrupole_coupling_size_MHz": 3.61, "highest_NQR_line_MHz": 1.02}}}, "structure": {"cell": {"a": 4.398, "b": 13.21, "c": 3.176}, "sites": [["Sc", "4i", 0, 0.3372, 0], ["Rh", "2c", 0.5, 0, 0.5], ["Rh", "4j", 0, 0.1609, 0.5], ["Al", "2a", 0, 0, 0]], "relaxed_in": "r²SCAN", "starting_structure": "a calculated one from the Alexandria database"}, "ground_state": {"method": "r²SCAN", "program": "dft", "energy_above_hull_meV_per_atom": 32, "magnetic_order": "none"}, "notes_on_the_results": {"notes": ["By Löwdin's projections, Al's p orbital along the axis of Vzz holds 0.72 electrons, and the two across it 0.84 each on average. These counts move charge from anions to cations, so they compare only between sites with like neighbours, and to about 0.03 electron. In our tests an imbalance of under 0.2 electron followed the gradient poorly.", "At Sc, Rh1 and Rh2, a coarser mesh of k-points may change the gradient by up to a quarter, or by 0.04 × 10²¹ V/m² where it is small.", "Where the asymmetry is near 1, Vzz's sign and axis say little."]}, "run_times": {"this_property": ["r²SCAN single point with electric field gradients (6 atoms, 4,160 k-points): 17 s on 16 vCPUs (AMD EPYC).", "r²SCAN single point with electric field gradients (6 atoms, 1,950 k-points): 28 s on 4 vCPUs (AMD EPYC).", "r²SCAN single point (6 atoms, 972 k-points): 18 s on 4 vCPUs (AMD EPYC).", "Together these used 7.6 vCPU-minutes."]}}